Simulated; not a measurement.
{"material": "amorphous Hf₅₂Mg₃₀Ta₁₈ oxide", "family": "amorphous high-κ oxides", "design": {"base": "Hf", "second": "Mg", "second_percent": 30, "third": "Ta", "third_percent": 18, "fourth": null, "fourth_percent": 0, "nitrogen": 0}, "nominal_atomic_percent": {"Hf": 18.64, "Mg": 10.75, "O": 64.16, "Ta": 6.45}, "method": "One cell of this glass, which learned potentials quenched from the melt and DFT then relaxed. One cell's values scatter about the glass's. Springs kept the hot anions from pairing. So fast a quench leaves more disorder than a real glass has, and the composition may really crystallise or unmix. VASP then calculated the cells in r²SCAN+rVV10 at one k-point, without spin. A cell counts as relaxed if no force is over 0.15 eV/Å. A learned potential proposes how the ions follow a strain or a field, and directions in which it slides are pinned. That can leave one cell's modulus a fifth too high. The moduli are Voigt's averages, an upper bound. Neighbours are counted within 1.32 times the cation's usual distance to its three nearest anions, and their means are over the cations. The mean bond length averages each kind of bond's median. The formation energy is from the elements' crystals and molecules, whose runs had their own cutoff and k-meshes, with no correction. The electrons' responses are plain r²SCAN's. The spectrum is of independent electrons on a finer mesh, with the empty bands raised by HSE06's shift. Tauc's line is fitted where α is 30,000 to 200,000 per cm, and no gap is given where it ends well below the cells' lowest transitions. The index is at 633 nm, from ε∞ in a finite field, with that spectrum's dispersion.", "check_against_measurements": {"summary": "Against measurements on dense films and bulk glasses of oxides and oxynitrides, this method's mean error, and its root-mean-square error in a change, were: density 1% low and 5% (45 cases); Young's modulus 18% low and 21% (29 cases); index 1% high and 3% (34 cases); dielectric constant κ 3% low and 37% (76 cases); Tauc gap 13% low and 23% (31 cases, and 1 with no value). Over amorphous materials of all sorts, they were 1% high and 2% for 50 bond lengths, and 1% high and 13% for 53 coordination numbers. No formation energy or thermal conductivity was compared.", "properties": {"density": {"bar": "met", "least_change_taken_as_resolved": "12%"}, "Young's modulus": {"bar": "missed, with an error in a change of 21% (23% among films), against a bar of 11% and 64% for predicting no change", "least_change_taken_as_resolved": "26%"}, "refractive index": {"bar": "missed, with an error in a change of 4.1% among films, against a bar of 3.5% and 19% for predicting no change", "least_change_taken_as_resolved": "7%"}, "dielectric constant κ": {"bar": "missed, with an error in a change of 37% (45% among films), against a bar of 15% and 90% for predicting no change", "least_change_taken_as_resolved": "57%"}, "Tauc gap": {"bar": "missed, with an error in a change of 23%, against a bar of 9% and 39% for predicting no change", "least_change_taken_as_resolved": "26%"}, "mean bond length": {"bar": "missed, with an error in a change of 2.7% among films, against a bar of 2% and 22% for predicting no change", "least_change_taken_as_resolved": "4%"}, "mean coordination number": {"bar": "missed, with an error in a change of 13% (15% among films), against a bar of 10% and 69% for predicting no change", "least_change_taken_as_resolved": "17%"}}}, "atoms_in_the_cell": {"Hf": 19, "Mg": 11, "O": 64, "Ta": 6}, "density_g_per_cm3": 8.025, "youngs_modulus_gpa": 148.652, "mean_coordination": 5.972, "mean_bond_length_angstrom": 2.066, "formation_energy_ev_per_atom": -3.443, "bulk_modulus_gpa": 128.13, "shear_modulus_gpa": 56.883, "failures": [], "structure_from_the_learned_potential": {"cubic_cell_side_angstrom": 10.633, "positions_angstrom": {"Hf": [[10.571, 0.79, 9.097], [3.825, 7.457, 4.889], [4.517, 10.052, 9.201], [3.475, 7.344, 1.762], [10.324, 4.469, 4.023], [2.591, 0.05, 1.16], [8.095, 2.044, 3.244], [7.509, 7.39, 1.91], [7.446, 0.89, 8.661], [1.993, 1.716, 3.983], [2.265, 10.408, 6.66], [5.456, 10.316, 3.208], [9.513, 10.36, 6.053], [9.12, 5.708, 6.803], [4.991, 1.621, 5.88], [8.845, 4.108, 10.444], [3.139, 4.324, 5.791], [0.995, 5.203, 8.779], [3.132, 2.581, 8.769]], "Mg": [[8.072, 2.708, 6.169], [1.792, 4.278, 1.106], [8.925, 8.68, 9.358], [6.626, 6.904, 9.651], [1.146, 8.19, 8.656], [5.251, 1.683, 0.807], [6.097, 3.785, 8.538], [7.66, 10.313, 0.933], [0.404, 2.625, 6.682], [10.364, 9.552, 3.023], [0.671, 7.564, 5.583]], "O": [[7.608, 8.271, 0.048], [3.28, 0.438, 5.042], [7.888, 8.903, 5.431], [9.686, 3.856, 6.031], [6.488, 2.748, 4.656], [6.626, 1.146, 2.181], [9.501, 7.972, 2.246], [5.006, 5.605, 8.61], [6.539, 2.123, 7.26], [0.267, 6.755, 7.43], [6.12, 0.364, 10.193], [9.247, 0.373, 2.173], [6.028, 10.143, 7.76], [3.911, 0.767, 7.568], [2.225, 3.898, 9.834], [1.737, 3.966, 7.344], [5.856, 4.09, 2.27], [5.885, 0.059, 5.037], [10.469, 7.726, 10.058], [2.854, 6.515, 3.509], [8.344, 4.075, 3.678], [10.473, 9.158, 4.892], [1.543, 7.802, 1.51], [0.766, 0.212, 0.259], [9.556, 4.751, 8.547], [1.76, 2.391, 1.791], [7.282, 4.925, 6.147], [8.604, 1.127, 4.97], [8.889, 2.836, 1.437], [8.866, 0.053, 9.981], [2.404, 6.663, 9.17], [8.722, 5.86, 1.081], [3.768, 2.761, 4.656], [4.035, 0.867, 2.282], [4.269, 3.354, 7.216], [3.032, 6.271, 6.525], [1.303, 0.122, 2.784], [3.448, 1.001, 10.17], [5.193, 7.764, 6.47], [7.788, 7.184, 7.869], [3.465, 5.372, 1.083], [6.908, 9.215, 2.441], [9.378, 1.498, 7.557], [10.011, 6.199, 5.032], [1.545, 1.505, 8.087], [10.415, 2.396, 3.348], [0.4, 9.812, 7.719], [5.571, 6.749, 1.075], [0.541, 5.359, 2.441], [4.771, 5.328, 4.904], [8.398, 9.741, 7.726], [2.378, 8.601, 5.632], [1.481, 3.686, 4.744], [6.938, 6.405, 3.602], [4.869, 3.25, 10.213], [0.238, 5.123, 0.038], [10.429, 2.478, 10.27], [2.958, 9.025, 8.212], [7.674, 2.726, 9.482], [6.896, 5.003, 10.177], [5.207, 8.12, 9.105], [0.843, 1.0, 5.602], [4.35, 8.579, 3.246], [3.685, 9.148, 0.518]], "Ta": [[6.901, 8.632, 6.901], [10.552, 6.795, 1.14], [6.524, 4.764, 4.384], [3.958, 7.016, 8.113], [5.281, 4.813, 0.715], [10.54, 1.686, 1.476]]}}, "structure_relaxed_by_dft": {"cubic_cell_side_angstrom": 10.608, "positions_angstrom": {"Hf": [[10.551, 0.796, 9.073], [3.833, 7.43, 4.87], [4.511, 10.021, 9.177], [3.473, 7.308, 1.755], [10.294, 4.46, 4.013], [2.564, 10.553, 1.148], [8.067, 2.039, 3.24], [7.492, 7.377, 1.91], [7.425, 0.889, 8.646], [1.985, 1.718, 3.965], [2.259, 10.381, 6.64], [5.435, 10.288, 3.199], [9.502, 10.337, 6.039], [9.096, 5.701, 6.785], [4.982, 1.616, 5.875], [8.834, 4.102, 10.419], [3.126, 4.312, 5.771], [0.995, 5.184, 8.761], [3.137, 2.569, 8.754]], "Mg": [[8.063, 2.699, 6.167], [1.786, 4.278, 1.108], [8.914, 8.665, 9.341], [6.619, 6.89, 9.628], [1.14, 8.158, 8.614], [5.19, 1.656, 0.811], [6.087, 3.778, 8.502], [7.639, 10.291, 0.929], [0.4, 2.614, 6.668], [10.34, 9.536, 3.014], [0.681, 7.537, 5.554]], "O": [[7.593, 8.261, 0.047], [3.272, 0.439, 5.032], [7.888, 8.874, 5.411], [9.671, 3.853, 6.004], [6.465, 2.732, 4.648], [6.589, 1.151, 2.173], [9.472, 7.968, 2.249], [4.976, 5.579, 8.648], [6.525, 2.122, 7.246], [0.271, 6.734, 7.403], [6.096, 0.368, 10.175], [9.216, 0.376, 2.164], [6.016, 10.137, 7.728], [3.905, 0.769, 7.561], [2.213, 3.877, 9.818], [1.738, 3.95, 7.326], [5.832, 4.096, 2.277], [5.869, 0.042, 5.031], [10.461, 7.72, 10.037], [2.857, 6.468, 3.493], [8.313, 4.072, 3.668], [10.465, 9.136, 4.878], [1.55, 7.885, 1.535], [0.757, 0.208, 0.254], [9.543, 4.733, 8.525], [1.734, 2.423, 1.815], [7.257, 4.901, 6.148], [8.583, 1.131, 4.965], [8.873, 2.851, 1.441], [8.847, 0.061, 9.96], [2.395, 6.649, 9.157], [8.713, 5.865, 1.077], [3.763, 2.753, 4.644], [3.98, 0.821, 2.27], [4.271, 3.353, 7.196], [3.02, 6.255, 6.516], [1.278, 0.143, 2.77], [3.409, 0.967, 10.167], [5.182, 7.733, 6.451], [7.779, 7.157, 7.85], [3.45, 5.361, 1.054], [6.892, 9.2, 2.44], [9.351, 1.502, 7.536], [9.969, 6.196, 5.008], [1.55, 1.491, 8.063], [10.361, 2.396, 3.354], [0.39, 9.784, 7.694], [5.566, 6.729, 1.068], [0.555, 5.382, 2.443], [4.752, 5.322, 4.907], [8.379, 9.72, 7.713], [2.386, 8.575, 5.615], [1.474, 3.682, 4.719], [6.899, 6.4, 3.599], [4.852, 3.213, 10.178], [0.249, 5.127, 0.048], [10.409, 2.484, 10.239], [2.953, 8.995, 8.188], [7.662, 2.725, 9.458], [6.896, 4.99, 10.16], [5.234, 8.109, 9.045], [0.83, 0.994, 5.587], [4.337, 8.552, 3.228], [3.726, 9.078, 0.484]], "Ta": [[6.888, 8.616, 6.882], [10.542, 6.802, 1.151], [6.5, 4.744, 4.372], [3.95, 7.001, 8.091], [5.269, 4.795, 0.694], [10.521, 1.688, 1.478]]}}, "run_times": ["melt and quench on the learned potential PET-MAD-S 1.6 (with VASP's single points, to correct its pressure), 6 runs (97 to 102 atoms): 3,431 to 6,330 s each on 4 vCPUs (AMD EPYC, Intel Xeon).", "r²SCAN+rVV10 relaxation in VASP, 6 runs (97 to 102 atoms): 468 to 736 s each on 16 vCPUs (AMD EPYC).", "r²SCAN response to a field in VASP, 4 runs (100 to 102 atoms): 932 to 1,422 s each on 16 vCPUs (AMD EPYC).", "r²SCAN+rVV10 force constants in VASP, 4 runs (100 to 102 atoms): 506 to 686 s each on 16 vCPUs (AMD EPYC, Intel Xeon).", "r²SCAN+rVV10 elastic constants in VASP, 6 runs (97 to 102 atoms): 700 to 1,247 s each on 16 vCPUs (AMD EPYC, Intel Xeon).", "HSE06 levels in VASP, 4 runs (100 to 102 atoms): 177 to 257 s each on 16 vCPUs (AMD EPYC, Intel Xeon).", "r²SCAN optical spectrum in VASP, 4 runs (100 to 102 atoms): 532 to 1,078 s each on 16 vCPUs (AMD EPYC, Intel Xeon)."]}